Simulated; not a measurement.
{"formula": "Mg2Au5Ga", "space_group": "Pbam", "property": "plasma frequency and Fermi velocity", "method": {"name": "r²SCAN", "program": "The DFT code and BoltzTraP2 26.3.1", "known_error": "In our tests on 28 metals, its plasma frequencies missed the measured ones by 13% in the median and were mostly too high, most of all in the magnets Fe and FeSn, at 1.7 and 2.6 times the measured."}, "notes": ["BoltzTraP2 interpolated the bands from 6324 irreducible k-points. The sums over the Fermi surface are at 300 K, without spin–orbit coupling. The plasma frequency is Drude's, unscreened. All electrons are taken to have one mean free path λ, which isn't calculated. Correlations that make electrons heavier are left out."], "structure": {"cell": {"a": 5.655, "b": 11.201, "c": 4.326}, "sites": [["Mg", "4g", 0.1818, 0.1411, 0], ["Au", "2b", 0, 0, 0.5], ["Au", "4g", 0.1887, 0.396, 0], ["Au", "4h", 0.0616, 0.7418, 0.5], ["Ga", "2d", 0, 0.5, 0.5]], "relaxed_in": "r²SCAN", "starting_structure": "a calculated one from the Alexandria database"}, "values": {"plasma_frequency_eV": 7.07, "rms_fermi_velocity_1e5_m_per_s": 11.4, "resistivity_times_mean_free_path_1e-16_ohm_m2": 11.5, "lowest_plasma_frequency_eV": 6.74, "highest_plasma_frequency_eV": 7.49, "resistivity_times_mean_free_path_along_best_axis_1e-16_ohm_m2": 10.5, "resistivity_times_mean_free_path_along_worst_axis_1e-16_ohm_m2": 12.3}, "ground_state": {"method": "r²SCAN", "program": "dft", "energy_above_hull_meV_per_atom": 34, "magnetic_order": "none"}, "notes_on_the_results": {"notes": ["The plasma frequency is 7.49 eV along c, 6.97 along b and 6.74 along a, with a root mean square of 7.07. On their own k-mesh, these sums have 0.25 states per eV and atom at the Fermi level.", "The resistivity times λ is 10.5 × 10⁻¹⁶ Ω m² along c, 11.9 along b and 12.3 along a, with a harmonic mean of 11.5."]}, "run_times": {"this_property": ["r²SCAN single point with band energies, 21 runs (16 atoms, 180 k-points): from 15 s (bands at 56 k-points) to 2.1 min (bands at 790 k-points) on 16 vCPUs, summing to 18 min.", "BoltzTraP2, band interpolation and Boltzmann transport, 5 runs (16 atoms, 8 bands): from 13 s (56 irreducible k-points) to 62 s (2,340 irreducible k-points) on 4 vCPUs (AMD EPYC), summing to 2.4 min.", "BoltzTraP2, band interpolation and Boltzmann transport (16 atoms, 8 bands, 6,324 irreducible k-points): 2.2 min on 32 vCPUs (Intel Xeon).", "Together these used 6.1 vCPU-hours."]}}